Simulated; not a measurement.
{"formula": "Y6Ru5Rh", "space_group": "Immm", "property": "relaxed structure and formation energy", "method": {"name": "r²SCAN", "program": "dft", "known_error": "On alloys and other crystals with few anions or none in our tests, it missed measured formation enthalpies by 0.05 eV per atom and volumes by 1.5% on average. Its competing phases and elements may have used any of our builds. Put on one zero, their energies agreed within 0.13 meV per atom in nine of ten, but about one magnetic run in fifty ended in another state."}, "notes": ["A learned potential took the relaxation's first steps, and DFT finished it. No distortion of lower symmetry was looked for, except any that an order of spins or orbitals brings, so the crystal may be unstable against one.", "The hull is built from a list of measured and predicted phases of these elements, in the same method. Most of those were relaxed by a learned potential and then loosely by DFT, which in a few left the potential's cell as it was.", "In our tests the cohesive energies of 22 transition metals missed by 0.4 eV per atom on average, and a compound carries its elements' errors in proportion.", "The states at the Fermi level are averaged over about 0.1 eV.", "A label such as Y1 counts that element's sites, in the structure's order.", "The formation energy is relative to hcp Y (ferromagnetic in r²SCAN, unlike the real metal; the moments lower that metal by about 40 meV per Y atom), hcp Ru and fcc Rh.", "Our list of phases has no other structure of this formula, so none was compared."], "structure": {"cell": {"a": 4.804, "b": 6.784, "c": 14.403}, "sites": [["Y", "4g", 0, 0.2479, 0], ["Y", "8l", 0, 0.2511, 0.3325], ["Ru", "2b", 0, 0.5, 0.5], ["Ru", "4i", 0, 0, 0.166], ["Ru", "4j", 0.5, 0, 0.3336], ["Rh", "2c", 0.5, 0.5, 0]], "relaxed_in": "r²SCAN", "before_relaxation": {"source": "a guess, made by putting other elements into another crystal's structure, and relaxing or resizing it with learned potentials", "space_group": "Immm", "cell": {"a": 4.8, "b": 6.783, "c": 14.362}, "sites": [["Y", "4g", 0, 0.2474, 0], ["Y", "8l", 0, 0.2512, 0.3324], ["Ru", "2b", 0, 0.5, 0.5], ["Ru", "4i", 0, 0, 0.1667], ["Ru", "4j", 0.5, 0, 0.3343], ["Rh", "2c", 0.5, 0.5, 0]]}}, "values": {"formation_energy_eV_per_atom": -0.398, "energy_above_hull_meV_per_atom": 18, "cohesive_energy_eV_per_atom": 5.54, "band_gap_eV": 0.0, "states_at_fermi_level_per_eV_per_atom": 0.52, "unenhanced_sommerfeld_coefficient_mJ_per_K2_per_mol_of_atoms": 1.21, "density_g_per_cm3": 8.08, "volume_Å3_per_atom": 19.56, "magnetic_order": "none", "dimensions_of_bonding": 3, "is_polar": false, "nearest_neighbours_Å": {"Y–Ru": 2.92, "Y–Rh": 2.95}, "neighbours": {"Y1": "6 Ru (2 at 2.92, 2 at 2.93 and 2 at 2.94 Å), 2 Rh at 2.95 Å and 6 Y (1 at 3.36, 4 at 3.40 and 1 at 3.42 Å)", "Y2": "7 Ru (1 at 2.93 and 6 at 2.94 Å), 1 Rh at 2.95 Å and 6 Y (3 at 3.38, 2 at 3.40 and 1 at 3.41 Å)", "Ru1": "8 Y (4 at 2.93 and 4 at 2.94 Å), 4 Ru at 3.39 Å and 2 Rh at 3.39 Å", "Ru2": "8 Y (2 at 2.92 and 6 at 2.94 Å) and 6 Ru (4 at 3.39 and 2 at 3.41 Å)", "Ru3": "8 Y (2 at 2.93 and 6 at 2.94 Å), 4 Ru (2 at 3.39 and 2 at 3.41 Å) and 2 Rh at 3.39 Å", "Rh": "8 Y at 2.95 Å and 6 Ru at 3.39 Å"}, "lowest_mixture_of_other_formulas": [{"formula": "Y3Ru2", "space_group": "I4/mmm", "share_of_atoms": 0.521, "formation_energy_eV_per_atom": -0.331, "structure_is_by_analogy": true}, {"formula": "YRu2", "space_group": "P6_3/mmc", "share_of_atoms": 0.312, "formation_energy_eV_per_atom": -0.314, "structure_is_from": "the Materials Project"}, {"formula": "YRh", "space_group": "Pm-3m", "share_of_atoms": 0.167, "formation_energy_eV_per_atom": -0.874, "structure_is_from": "the Materials Project"}], "energy_above_that_mixture_meV_per_atom": 18}, "notes_on_the_results": {"notes": ["The relaxed crystal is itself among the listed phases, one built by analogy with a form of Sc₆Ru₅Rh.", "No lower state came from starting with parallel or opposed spins."]}, "run_times": {"relaxation_and_ground_state": ["The learned potential PET-MAD, first guess at the structure, which DFT may not use (12 atoms): 8 s on 4 vCPUs (AMD EPYC).", "r²SCAN single point, 10 runs (12 atoms): from 12 s (144 k-points, light settings) to 35 s (144 k-points, spin-polarised, light settings) on 4 vCPUs (AMD EPYC), summing to 3.8 min.", "r²SCAN single point (12 atoms, 432 k-points): 10 s on 16 vCPUs (AMD EPYC).", "r²SCAN relaxation, 2 runs (12 atoms): 10 s (160 k-points, 5 steps) and 15 s (432 k-points, 4 steps) on 16 vCPUs (AMD EPYC).", "r²SCAN single point with band energies (12 atoms, 192 k-points, bands at 175 k-points): 15 s on 16 vCPUs (AMD EPYC).", "Together these used 29 vCPU-minutes."]}}